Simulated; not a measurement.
{"formula": "LaZn", "space_group": "Pm-3m", "property": "Bader charges", "method": {"name": "r²SCAN, with Bader's analysis of the density", "program": "our DFT code", "known_error": "In our tests on over 100 crystals, our DFT code's and VASP's mean charges of an element differed by 0.01 e in the median, and by about 0.3 e at most, in perchlorates, where our DFT code's match a calculation with all the electrons."}, "notes": ["A Bader charge is not an oxidation state: in a salt it's usually smaller, and in an alloy it also counts how the atoms share the space.", "Our own script averages the atoms' charges, and gives any maximum of the density on a bond between two like atoms of a non-metal or metalloid to those atoms.", "Electrons between the atoms, as in an electride, count as an atom's unless the density has a maximum there."], "structure": {"cell": {"a": 3.753}, "sites": [["La", "1a", 0, 0, 0], ["Zn", "1b", 0.5, 0.5, 0.5]], "relaxed_in": "r²SCAN", "starting_structure": "a measured one from the Crystallography Open Database"}, "values": {"mean_charges_e": {"La": 1.11, "Zn": -1.11}, "mean_basin_volumes_Å3": {"La": 25.8, "Zn": 27.1}}, "ground_state": {"method": "r²SCAN", "program": "our DFT code", "energy_above_hull_meV_per_atom": 0, "magnetic_order": "none"}, "run_times": {"this_property": ["Our DFT code, r²SCAN single point with Bader charges (2 atoms, 4,000 k-points): 3 s on 4 vCPUs (AMD EPYC)."]}}